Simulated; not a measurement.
{"formula": "P2S7", "space_group": "P2_1/c", "property": "point defect", "of": {"defect": "N on S's site", "site": ["S", "4e", 0.0325, 0.6461, 0.8224]}, "method": {"name": "HSE06 supercell at one k-point, with the atoms held where r²SCAN+rVV10 left them after a search in PBEsol, and corrected for its size", "program": "VASP 6.6.1, with our DFT code for the band gap and the permittivities, and pydefect 0.10.1 for the correction"}, "notes": ["Only the nearest neighbours are listed, so longer bonds may be left out.", "The remaining notes are on the crystal's structure and ground state.", "The gap in r²SCAN+rVV10 is typically 20 to 30% too narrow, by our tests."], "caution": "Some of these results are doubtful; see the notes after them.", "structure": {"cell": {"a": 6.506, "b": 10.755, "c": 12.64, "beta": 93.64}, "sites": [["P", "4e", 0.02, 0.1824, 0.1005], ["P", "4e", 0.3432, 0.7059, 0.8197], ["S", "4e", 0.0325, 0.6461, 0.8224], ["S", "4e", 0.0766, 0.2204, 0.9414], ["S", "4e", 0.1533, 0.6571, 0.1058], ["S", "4e", 0.2336, 0.0708, 0.1548], ["S", "4e", 0.2875, 0.6205, 0.3942], ["S", "4e", 0.404, 0.7404, 0.6605], ["S", "4e", 0.4476, 0.0969, 0.6187]], "relaxed_in": "r²SCAN+rVV10", "starting_structure": "a calculated one from the Materials Project"}, "values": {"host_band_gap_eV": 2.96, "stable_charges": [1, -1], "transition_levels": [{"charges": "+1/-1", "above_valence_band_eV": 0.99, "below_conduction_band_eV": 1.98}]}, "ground_state": {"method": "r²SCAN+rVV10", "program": "our DFT code", "energy_above_hull_meV_per_atom": 0, "magnetic_order": "none"}, "notes_on_the_results": {"notes": ["Charges from +1 to −1 were calculated, in a supercell of 72 atoms whose images lie 12.6 Å apart. There, at one mean-value k-point, away from Γ, VASP relaxed twelve defect structures with PBEsol, and then, with r²SCAN+rVV10, the best at each charge that the defect held. A relaxation stops, often at its first step in the second functional, once it is predicted to gain under 4 meV more in the first or 8 meV in the second, and that gain is counted. One that runs out of steps may have up to 50 meV left. The size correction (after Kumagai and Oba) uses a static permittivity of 4.6 to 6.9 by axis. Of three sites it is on the one that is lowest at a charge of −1, by 0.43 and 1.55 eV in PBEsol. Its other charges were started only there, and on another site its levels may differ. Of the seven sites that S has, only three were calculated.", "VASP then ran HSE06 on three of the defect's structures and on the perfect cell, with the atoms held. Those are the states that were stable in r²SCAN or might become so, and the hybrid hasn't tested any other charge. The valence-band top is the perfect cell's highest level, moved by r²SCAN's step from its k-point to the true top, and the gap of 3.0 eV is HSE06's by our DFT code.", "As the Fermi level rises through the gap, the defect's charge goes from +1 to −1. (+1/−1) lies 0.99 eV above the valence-band top and 1.98 eV below the conduction-band bottom. It takes more than one electron at once (negative U), and there the charge 0 lies 0.35 eV higher.", "Counting from the valence-band top, the study from r²SCAN+rVV10's energies, in the same gap, has (+1/−1) at 0.93 eV.", "At a charge of −1, it has 2 P at 1.63 Å, where S had 2 P at 2.12 Å, and lies 0.6 Å off the site. At a charge of +1, it has 2 P at 1.54 to 1.60 Å, where S had 2 P at 2.12 Å, and lies 1.4 Å off the site, and one S atom has moved 1.4 Å away from the defect's site.", "HSE06 often makes so wide a gap too narrow, by a few tenths of an eV or, in the widest, by over 2 eV, so levels may lie further from one edge or both than is given, and one just inside the true gap may be missed."], "on_the_method": {"known_error": "Only two deep acceptors' levels were checked, which were 0.06 and 0.13 eV deeper than measured."}}, "run_times": {"this_property": ["Our DFT code, r²SCAN single point (36 atoms, 12 k-points): 14 s on 4 vCPUs (AMD EPYC).", "Our DFT code, r²SCAN single point (36 atoms, 54 k-points): 11 s on 16 vCPUs (AMD EPYC).", "Our DFT code, r²SCAN single point with band energies, 3 runs (36 atoms, 12 k-points): from 10 s (bands at 9 k-points) to 25 s (bands at 61 k-points) on 16 vCPUs (AMD EPYC), summing to 51 s.", "Our DFT code, HSE06 single point with band energies (36 atoms, 8 k-points, bands at 2 k-points): 2.9 min on 32 vCPUs (AMD EPYC).", "Our DFT code, r²SCAN single point with band energies (36 atoms, 24 k-points, bands at 4 k-points): 12 s on 16 vCPUs (AMD EPYC).", "Our DFT code, r²SCAN DFPT Γ-point phonons, permittivity and Born charges with their ground state (36 atoms, 24 k-points, further k-points of its own for the field's response): 3.0 min on 16 vCPUs (AMD EPYC).", "pydefect, finite-size charge corrections, 13 runs: 2 to 3 s each on 4 vCPUs (AMD EPYC), summing to 35 s.", "Its runs, timed or not, include those on the perfect crystal, and the semilocal search for the defect's structures."]}}